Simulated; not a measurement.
{"property": "binding energies and charge levels of a defect pair", "host": "SiGe, ordered as zinc blende (the real alloy is random)", "formula": "SiGe", "space_group": "F-43m", "defect": "P on a site of Ge next to Sb on a site of Si", "symbol": "P_Ge–Sb_Si", "method": "The defects' values and the gaps are calculated by DFT, and not measured. The main ones are the hybrid HSE06's, with r²SCAN's beside them where those were obtained. The program is the DFT code, a plane-wave PAW code, at 420 eV, with one mean-value k-point in each supercell. In every functional the cell is held at r²SCAN's lattice, and the host's sites and the distances between them are r²SCAN's. At each charge r²SCAN relaxed many starts in the small cell (sites, bonds made or broken, spins and random moves), and the best of those in the main cell. HSE06 then relaxed the best few at the charges that might be stable, with further starts where a carrier might settle on one atom. In the main cell the lowest states' energies add r²SCAN's change from that k-point to a 2×2×2 mesh. Charged cells have Kumagai and Oba's correction (Phys. Rev. B 89, 195205), by our own code, with the static permittivity. Band edges are the perfect crystal's in the same functional, a hybrid's from a coarse mesh plus r²SCAN's change to a fine one, and they aren't shifted to the measured gap. As a check of the size, r²SCAN's lowest structures were relaxed again in the large cell. There is no spin–orbit coupling, dispersion term or vibrational energy. Each run's spin is collinear and fixed. Open shells with no net spin were tried only on dangling bonds in a covalent crystal, or where some moments had turned over by themselves. Holes on separate anions were mostly tried only with parallel spins, so their net spin is undecided.", "known_error": "Against 60 measured levels of pairs, most of them in Si and none a deep one in an oxide, this method's HSE06 missed by 0.09 eV on average and by at most 0.42, so close levels or spins may be in the wrong order, and 14 of the 60 came out metastable or at or beyond a band's edge. Against 18 measured binding energies HSE06 missed by 0.21 eV on average and by at most 0.74, nearly always binding too strongly. Other functionals' values weren't checked against measurements. Levels in wide-gap oxides and nitrides are probably less sure, since they move with the share of exact exchange. The large cell moved about 95% of r²SCAN's levels and bindings by 0.09 eV or less, though it tends to move a layered host's further. Searching 61 defects again, with three times the random moves, found a lower state in HSE06 for 5 of them, by 0.2 to 0.5 eV, and at 7 of 183 stable charges.", "definitions": "The two parts are nearest neighbours of their kinds of site, and an interstitial lies beside its partner or on an atom beside it. A binding energy is the separate parts' energy less the pair's, so it's positive where they attract. At a fixed charge the parts share it in the cheapest way that their counted states allow, which may leave a hole (h⁺) or an electron (e⁻) to the crystal. At a given Fermi level each has its own stable charge, and electrons come and go at that level. A neutral defect is the lowest of its neutral state and its charged ones with their carriers given to the crystal, at the band's edge or self-trapped. Each charge has the lowest sites, shape and spin that were found for it, so a level may join states on unlike sites. Levels are thermodynamic. Stable charges, structures and unlabelled values are HSE06's. A level at or just beyond an edge is of a localised state, and may lie inside the real gap, above all where HSE06's is too narrow. Another functional's values are for the same charges, from its own valence band, and may lie outside its own gap. They're left out where no such state was obtained in it, or its lowest isn't counted. A state isn't counted if a carrier has over 30% of its weight spread on the far half of the atoms, so shallow, hydrogen-like levels are missing, and such a donor or acceptor shows as charged across the gap. Nor is one in which the host breaks down at an extreme charge, by joining its anions with more holes than the parts bring or by further atoms leaving their sites, though most that have a milder charge's shape do count, as do most pairs with v_O at +2. Such states weren't searched in full. A state's energy is its cell's less the perfect cell's, with its electrons exchanged at the valence band's top and no reservoir for its atoms. Its nearest atoms are in Å from its middle. An atom's moment is the spin in its share of the cell, which can be a neighbour's dangling bond's. A small v is a vacancy.", "notes_with_values_in_HSE06_unless_they_name_another_method": ["Some of these results are doubtful; see the notes after them."], "band_gap_eV": {"HSE06": 1.1, "r2SCAN": 0.77}, "binding_energies": {"at_fixed_charge": [{"reaction": "P_Ge(+1) + Sb_Si(+1) → P_Ge–Sb_Si(+2)", "binding_eV": {"HSE06": -0.53, "r2SCAN": -0.51, "r2SCAN_in_the_large_cell": -0.51}}, {"reaction": "P_Ge(+1) + Sb_Si(+1) + e⁻ → P_Ge–Sb_Si(+1)", "binding_eV": {"HSE06": -0.01}}, {"reaction": "P_Ge(+1) + Sb_Si(+1) + 2 e⁻ → P_Ge–Sb_Si(0)", "binding_eV": {"HSE06": 0.48}}], "by_fermi_level_in_HSE06": [{"fermi_level": "the valence band's top", "reaction": "P_Ge(+1) + Sb_Si(+1) → P_Ge–Sb_Si(+2)", "binding_eV": {"HSE06": -0.53}}, {"fermi_level": "mid-gap", "reaction": "P_Ge(+1) + Sb_Si(+1) → P_Ge–Sb_Si(+2)", "binding_eV": {"HSE06": -0.53}}, {"fermi_level": "the conduction band's bottom", "reaction": "P_Ge(+1) + Sb_Si(+1) + 2 e⁻ → P_Ge–Sb_Si(0)", "binding_eV": {"HSE06": 0.48}}], "between_neutral_defects_in_HSE06": {"binding_eV": {"HSE06": 0.48}, "with_their_carriers_in_the_crystal": ["P_Ge(+1)", "Sb_Si(+1)"]}, "further_apart_in_r2SCAN": {"charge": 2, "about": "Some pairings beyond nearest neighbours, on the nearest pair's kinds of site, each relaxed once at its spin, with no search. A negative energy means that it's bound more strongly.", "pairings": [{"sites_apart_Å": 4.6, "energy_above_the_nearest_pair_eV": {"r2SCAN": -0.26}}]}}, "stable_charges_in_HSE06": [2, 1, 0], "charge_transition_levels": [{"transition": "(+2/+1)", "above_valence_band_eV": {"HSE06": 0.58, "r2SCAN": 0.31, "r2SCAN_in_the_large_cell": 0.3}, "below_conduction_band_in_HSE06_eV": 0.52}, {"transition": "(+1/0)", "above_valence_band_eV": {"HSE06": 0.6, "r2SCAN": 0.45, "r2SCAN_in_the_large_cell": 0.45}, "below_conduction_band_in_HSE06_eV": 0.5}], "parts_alone": {"P_Ge": {"stable_charges_in_HSE06": [1], "charge_transition_levels": []}, "Sb_Si": {"stable_charges_in_HSE06": [1], "charge_transition_levels": []}}, "states": [{"method": "HSE06, with r²SCAN's change to the finer mesh in its energy", "charge": 2, "stable_for_fermi_levels_eV": [0.0, 0.58], "net_spin_μB": 0, "structure": "One P lies on a 4-fold site of Ge, with 3 Si at 2.34 Å and 1 Sb at 2.56 Å. One Sb lies on a 4-fold site of Si, with 1 P at 2.56 Å and 3 Ge at 2.63 Å. Those two atoms are 2.56 Å apart.", "energy_eV": {"HSE06": -2312.452}, "of_which_Kumagai_Oba_correction_eV": 0.434, "nearest_atoms": ["P 0.74 -0.74 0.74", "Sb -0.74 0.74 -0.74", "Si 2.04 -2.04 -0.72", "Si 2.04 0.72 2.04", "Si -0.72 -2.04 2.04", "Ge -2.25 2.25 0.78", "Ge -2.26 -0.78 -2.25", "Ge 0.78 2.25 -2.25"]}, {"method": "HSE06, with r²SCAN's change to the finer mesh in its energy", "charge": 1, "stable_for_fermi_levels_eV": [0.58, 0.6], "net_spin_μB": 1, "structure": "One P lies 0.37 Å from a 4-fold site of Ge, with 3 Si at 2.29 to 2.30 Å and 1 Sb at 2.77 Å. One Sb lies on a 4-fold site of Si, with 3 Ge at 2.61 to 2.62 Å and 1 P at 2.77 Å. Those two atoms are 2.77 Å apart. Its largest moments, in μB, are 0.27 on P and 0.23 on Sb.", "energy_eV": {"HSE06": -2311.876}, "of_which_Kumagai_Oba_correction_eV": 0.126, "nearest_atoms": ["P 0.82 0.79 -0.79", "Sb -0.82 -0.79 0.79", "Si 2.02 -0.73 -2.01", "Si 2.02 2.01 0.73", "Si -0.72 2.00 -2.00", "Ge -2.32 0.68 2.33", "Ge -2.32 -2.33 -0.68", "Ge 0.68 -2.31 2.31"]}, {"method": "HSE06, with r²SCAN's change to the finer mesh in its energy", "charge": 0, "stable_for_fermi_levels_eV": [0.6, 1.1], "net_spin_μB": 0, "structure": "One P lies between the sites, with 3 Si at 2.26 to 2.27 Å. One Sb lies on a 4-fold site of Si, with 3 Ge at 2.61 to 2.62 Å and 1 P at 3.29 Å. A 4-fold site of Ge is empty, 1.13 Å from the P and 2.16 Å from the Sb. Those two atoms are 3.29 Å apart.", "energy_eV": {"HSE06": -2311.278}, "of_which_Kumagai_Oba_correction_eV": 0, "nearest_atoms": ["P 0.86 0.84 -0.84", "Sb -1.06 -1.04 1.04", "Si 1.63 -1.13 -1.63", "Si 1.63 1.63 1.13", "Si -1.12 1.62 -1.62", "Ge -2.67 0.22 2.67", "Ge -2.67 -2.67 -0.21", "Ge 0.22 -2.66 2.66", "Ge 3.03 3.03 -0.20", "Ge 3.03 0.20 -3.03", "Ge 0.20 3.03 -3.03"], "next_state_found": {"method": "HSE06", "higher_by_eV": {"HSE06": 0.35}, "net_spin_μB": 0, "structure": "One P lies on a 4-fold site of Ge, with 3 Si at 2.30 Å. One Sb lies between the sites, with 3 Ge at 2.56 Å and 3 Si at 3.18 to 3.19 Å. A 4-fold site of Si is empty, 2.40 Å from the P and 1.05 Å from the Sb. Those two atoms are 3.45 Å apart."}}], "search": {"charges_tried": [-2, -1, 0, 1, 2, 3, 4], "r2SCAN_relaxations_in_the_small_cell": 283, "r2SCAN_relaxations_in_the_main_cell": 29, "HSE06_relaxations": 7}, "host_crystal": {"lattice": "relaxed in r²SCAN", "primitive_cell_Å": ["2.7725 -2.7725 0.0000", "-2.7725 0.0000 -2.7724", "2.7725 2.7725 0.0000"], "atoms_Å": ["Ge 2.7725 2.7725 0.0000", "Si 1.3863 -1.3863 -1.3862"], "static_permittivity_in_r2SCAN_xx_yy_zz": [13.0, 13.0, 13.0], "supercells": {"small": {"atoms": 64, "nearest_image_Å": 11.1}, "main": {"atoms": 216, "nearest_image_Å": 16.6, "matrix": [[3, 6, 3], [3, 0, 3], [3, 0, -3]], "k_point": [0.23, -0.23, -0.25]}, "large": {"atoms": 512, "nearest_image_Å": 22.2}}}, "notes_on_the_results": {"notes_with_values_in_HSE06_unless_they_name_another_method": ["P_Ge–Sb_Si(+2) is metastable: in r²SCAN the same atoms are 0.13 eV lower as another defect, which isn't counted and wasn't itself searched. There: One Ge lies on a 4-fold site of Si, with 1 P at 2.41 Å, 2 Ge at 2.45 Å and 1 Sb at 2.63 Å. One P lies on a 4-fold site of Ge, with 3 Si at 2.35 Å and 1 Ge at 2.41 Å. One Sb lies on a 4-fold site of Ge, with 3 Si at 2.56 to 2.58 Å and 1 Ge at 2.63 Å."]}, "run_times": ["search of many r²SCAN relaxations, four at a time, in the small cell, 11 runs (64 atoms): 399 to 1,798 s each on 16 vCPUs (AMD EPYC).", "r²SCAN relaxation, in the main cell, 31 runs: 5 to 11 s each on one H100.", "HSE06 band edges, in the primitive cell (2 atoms): 12 s on 32 vCPUs (AMD EPYC).", "r²SCAN band edges, in the primitive cell, 2 runs (2 atoms): 7 to 19 s each on 32 vCPUs (AMD EPYC).", "HSE06 relaxation, in the main cell, 8 runs: 10 to 35 s each on one H100.", "r²SCAN single point, in the main cell on 2×2×2 k-points, 10 runs: 7 to 15 s each on one H100.", "r²SCAN single point, in the main cell, 3 runs: 4 to 6 s each on one H100.", "r²SCAN relaxation, in the large cell, 4 runs: 13 to 30 s each on one H100."]}